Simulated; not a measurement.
{"formula": "Zr5Ti7O24", "space_group": "Pc", "property": "point defect", "of": {"defect": "F on O's site", "site": ["O", "2a", 0.2847, 0.1814, 0.065]}, "method": {"name": "r²SCAN supercell at one k-point, searched from several starting structures in PBEsol, corrected for its size, and set against HSE06's band edges", "program": "VASP 6.6.1, with our DFT code for the band edges and the permittivity, and pydefect 0.10.1 for the correction", "known_error": "Twenty donors' levels were 0.15 eV from measured ones on average, but the seven deeper than 0.1 eV were 0.4 off and the worst 1.4; formation energies were 0.5 eV off for Schottky and Frenkel pairs, nearly all in halides, and a like calculation of neutral oxygen vacancies was 0.8 eV off."}, "notes": ["Only the nearest neighbours are listed, so longer bonds may be left out. In such a compound of Ti, HSE06's gap may be too wide as well as too narrow, and the levels' depths err with it. The edges' error also passes into the formation energies of charged states, and of those with a shallow or localised carrier.", "The remaining notes are on the crystal's structure and ground state.", "In a wide-gap oxide of Ti, V, Nb, Ta, Mo or W, the gap in r²SCAN is typically 0 to 15% below the measured edge of absorption, by our tests."], "caution": "Some of these results are doubtful; see the notes after them.", "structure": {"cell": {"a": 5.352, "b": 14.392, "c": 11.375, "beta": 118.16}, "sites": [["Zr", "2a", 0, 0.0793, 0], ["Zr", "2a", -0.0001, 0.2516, 0.466], ["Zr", "2a", 0.2874, 0.2568, 0.2207], ["Zr", "2a", 0.4994, 0.2549, 0.9707], ["Zr", "2a", 0.7786, 0.251, 0.7159], ["Ti", "2a", 0.2982, 0.4179, 0.6835], ["Ti", "2a", 0.3534, 0.0835, 0.7489], ["Ti", "2a", 0.4155, 0.4204, 0.4347], ["Ti", "2a", 0.4724, 0.0847, 0.4928], ["Ti", "2a", 0.8022, 0.4223, 0.1843], ["Ti", "2a", 0.8403, 0.0845, 0.2418], ["Ti", "2a", 0.9175, 0.419, 0.9337], ["O", "2a", 0.0141, 0.3302, 0.6259], ["O", "2a", 0.0565, 0.34, 0.328], ["O", "2a", 0.072, 0.0065, 0.1698], ["O", "2a", 0.0834, 0.3317, 0.8738], ["O", "2a", 0.0777, 0.0225, 0.4038], ["O", "2a", 0.1894, 0.4887, 0.5177], ["O", "2a", 0.1939, 0.1678, 0.8156], ["O", "2a", 0.198, 0.4902, 0.2686], ["O", "2a", 0.2263, 0.1692, 0.3536], ["O", "2a", 0.2847, 0.1814, 0.065], ["O", "2a", 0.3235, 0.1621, 0.6029], ["O", "2a", 0.4477, 0.3372, 0.5779], ["O", "2a", 0.5115, 0.3382, 0.1253], ["O", "2a", 0.5539, 0.3383, 0.8287], ["O", "2a", 0.5504, 0.0024, 0.6509], ["O", "2a", 0.5774, 0.0079, 0.909], ["O", "2a", 0.5922, 0.3347, 0.3775], ["O", "2a", 0.6928, 0.4904, 0.0182], ["O", "2a", 0.6956, 0.4869, 0.7674], ["O", "2a", 0.6945, 0.1738, 0.3105], ["O", "2a", 0.7139, 0.1636, 0.8478], ["O", "2a", 0.7669, 0.1699, 0.5606], ["O", "2a", 0.8276, 0.1657, 0.1039], ["O", "2a", 0.9457, 0.339, 0.0776]], "relaxed_in": "r²SCAN", "starting_structure": "a calculated one from the Materials Project"}, "values": {"host_band_gap_eV": 4.84, "stable_charges": [1], "further_charges_may_be_stable": true, "transition_levels": [], "formation_energy_with_fermi_level_at_valence_band_top_eV": {"+1": -3.67}, "formation_energy_with_fermi_level_in_mid_gap_eV": -1.25, "growth_for_these_energies": {"favours_the_defect": "most", "chemical_potentials_from_elements_at_0_K_eV": {"F": -4.16, "O": -3.81}, "in_equilibrium_with": ["the phases into which the crystal would decompose, in its place", "solid TiO₂ from the Materials Project", "solid Ti₃O₅F (structure by analogy)"]}}, "ground_state": {"method": "r²SCAN", "program": "our DFT code", "energy_above_hull_meV_per_atom": 13, "magnetic_order": "none"}, "notes_on_the_results": {"notes": ["Charges from +1 to −1 were calculated, in a supercell of 144 atoms whose images lie 10.7 Å apart. There, at one mean-value k-point, away from Γ, VASP relaxed twelve defect structures with PBEsol, and then, with r²SCAN, the best at each charge that the defect held. A relaxation stops, often at its first step in the second functional, once it is predicted to gain under 4 meV more in the first or 8 meV in the second, and that gain is counted. One that runs out of steps may have up to 50 meV left. The size correction (after Kumagai and Oba) uses a static permittivity of 22 to 65 by axis. Of three sites it is on the one that is lowest at a charge of +1, by 0.16 and 0.25 eV in PBEsol. Its other charges were started only there, and on another site its levels may differ. Of the 24 sites that O has, only three were calculated.", "Aligned by the mean electrostatic potential, HSE06's valence-band top lies 0.68 eV below r²SCAN's, and its conduction-band bottom 0.60 eV above r²SCAN's, whose gap is 3.55 eV with the supercell's settings. Unless it is said below, a deep level stays put while those edges move, so its depth changes by that edge's shift.", "It isn't known whether the defect can turn negative.", "At a charge of +1, it has 3 Zr at 2.10 to 2.35 Å and 1 O at 2.48 Å, where O had 3 Zr at 1.99 to 2.18 Å and 1 O at 2.50 Å. At a charge of 0 the defect has the localised electron. 80% of its orbital is on one Ti. The Ti's 6 bonds to O, of 1.88 to 2.21 Å, change by between −0.02 and +0.16 Å.", "These energies put the crystal 13 meV per atom above its competing phases of other formulas, which is within the functional's error, so it is taken as level with them, which narrows the chemical potentials' range or fixes them.", "The following capture's numbers are only for information, and aren't settled, since the energy of one of its two charges isn't. At a charge of 0 the defect can capture a hole from the valence-band top, which frees 4.29 eV. The atoms then move, by 1.6 amu^½ Å in mass-weighted distance, and give 0.77 eV to phonons, so the emission peaks at 3.52 eV. Of that relaxation, 0.23 eV is the correction for the cell's size, mostly for the ions' polarisation beyond it. The motion and its forces are only those within the cell. By the forces that set off that motion, the phonons' mean energy is 80 meV, and so the Huang–Rhys factor is 9.6. That makes the band 0.58 eV wide at half its height in the cold, and 0.61 eV at 300 K. The two states' parabolas cross 4.0 eV up, which is the classical barrier to capture without light. Any error in HSE06's gap passes into these energies.", "At a charge of −1 the extra electrons spread widely from each of the search's usual starting structures that settled in PBEsol, whose conduction band lies too low. So four distorted starting structures were relaxed again at a k-point where that band lies 0.05 eV higher. None gave a settled structure with those electrons localised in the gap. A DX centre isn't ruled out.", "An electron traps itself beside it by 0.55 eV, and in the perfect crystal by 0.54 eV, so the defect hardly binds it, and the energy and levels at a charge of 0 aren't counted.", "These numbers aren't settled, and are only for information. With the Fermi level at the valence-band top, the formation energy came out at 0.62 eV at a charge of 0. A localised carrier's energy is from an orbital of the distorted cell without it, and moves with its band edge from r²SCAN to HSE06. Counted from the valence-band top, the runs put the level (+1/0) at 4.29 eV.", "F₂ and O₂ are taken as no richer than at 1000 K and 1 bar, and all else is at 0 K. With the Fermi level less than 3.67 eV above the valence-band top its energy is below zero, so it would form until it had pushed the Fermi level back."]}, "run_times": {"this_property": ["Our DFT code, r²SCAN single point (72 atoms, 20 k-points): 83 s on 4 vCPUs (Intel Xeon 6975P-C).", "Our DFT code, HSE06 single point with band energies (72 atoms, 8 k-points, bands at 3 k-points): 11 min on 32 vCPUs (Intel Xeon).", "Our DFT code, r²SCAN single point with band energies (72 atoms, 24 k-points, bands at 4 k-points): 99 s on 4 vCPUs (AMD EPYC 9R45).", "Our DFT code, r²SCAN DFPT Γ-point phonons, permittivity and Born charges with their ground state (72 atoms, 20 k-points, further k-points of its own for the field's response): 17 min on 16 vCPUs (AMD EPYC).", "pydefect, finite-size charge corrections, 14 runs: 2 to 7 s each on 4 vCPUs, summing to 46 s.", "Its runs, timed or not, include those on the perfect crystal, and any on an element, but not those behind its hull of competing phases."]}}